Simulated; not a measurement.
{"formula": "Ba2Zn3As2O2", "space_group": "I4/mmm", "property": "elastic stiffness", "method": {"name": "r²SCAN, from the stresses under strains of about 1% with the atoms relaxed, at 0 K", "program": "dft", "known_error": "In our tests of r²SCAN on semiconductors and insulators without moments, the bulk modulus was typically 6% from the measured one (167 crystals), and the shear modulus 4%, mostly too high (57)."}, "notes": ["The constants are the independent ones, in Voigt's notation, with x along a and y in the plane of a and b.", "The first three moduli are a polycrystal's, as Hill's means of Reuss's and Voigt's bounds, and they give the sound speeds and the Debye temperature. The hydrostatic bulk modulus is a single crystal's, in the limit of zero pressure. The minimum conductivity is Cahill's estimate of what vibrations alone would carry in the same solid fully disordered, at high temperature, and isn't the crystal's.", "An elastically stable crystal can still have unstable vibrations.", "The remaining notes are on the crystal's structure and ground state.", "The gap of an oxide of Zn, Cd, In or tetravalent Sn in r²SCAN is often half the real one."], "structure": {"cell": {"a": 4.168, "c": 19.912}, "sites": [["Ba", "4e", 0, 0, 0.4113], ["Zn", "2a", 0, 0, 0], ["Zn", "4d", 0, 0.5, 0.25], ["As", "4e", 0, 0, 0.1752], ["O", "4c", 0, 0.5, 0]], "relaxed_in": "r²SCAN", "starting_structure": "a calculated one from the Materials Project"}, "values": {"bulk_modulus_GPa": 69.6, "shear_modulus_GPa": 43.5, "young_modulus_GPa": 108, "poisson_ratio": 0.24, "elastically_stable": true, "elastic_constants_GPa": {"C11": 144, "C12": 59.4, "C13": 40.2, "C33": 86.3, "C44": 43.4, "C66": 57.3}, "density_g_per_cm3": 6.27, "hydrostatic_bulk_modulus_GPa": 66.5, "bulk_modulus_bounds_GPa": [66.5, 72.6], "shear_modulus_bounds_GPa": [42.5, 44.4], "universal_anisotropy_index": 0.32, "bulk_over_shear_modulus": 1.6, "young_moduli_along_x_y_z_GPa": [112, 112, 70.4], "linear_compressibilities_along_x_y_z_per_TPa": [3.22, 3.22, 8.58], "longitudinal_sound_speed_km_per_s": 4.51, "transverse_sound_speed_km_per_s": 2.63, "mean_sound_speed_km_per_s": 2.92, "debye_temperature_K": 325, "minimum_lattice_thermal_conductivity_W_per_m_K": 0.76}, "ground_state": {"method": "r²SCAN", "program": "dft", "energy_above_hull_meV_per_atom": 6, "magnetic_order": "none"}, "run_times": {"this_property": ["r²SCAN relaxation in a fixed cell for the elastic constants, 4 runs (9 atoms, 400 k-points): from 9 s (3 steps) to 22 s (4 steps) on 16 vCPUs, summing to 56 s."]}}